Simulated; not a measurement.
{"material": "amorphous SiO₂/largely crystalline HfO₂ with an oxide layer of 75% Zr and 25% Ge", "family": "dipole layers between amorphous silica and largely crystalline hafnia", "design": {"dopant": "Zr", "codopant": "Ge", "share": 25}, "added_cations_1e14_per_cm2": {"Ge": 1.81, "Zr": 5.44}, "method": "Learned potentials made this structure. NEP89 quenched the two films, and PET-MAD relaxed them, and then, with every mass set to 25 u, melted the middle of the stack at 5000 K, held it at 3200 K for 4.5 ps, cooled it to 1400 K in 9 ps and then to 100 K, and relaxed it. r²SCAN at 500 eV (PAW, Γ point, dipole correction) then relaxed it for up to 12 steps, towards 0.12 eV/Å. Atoms tagged 0 stayed where the potentials put them, and those tagged 2 moved as one body. The undoped stacks' and crystalline oxides' values were calculated beforehand in the DFT code, with the same PAW files. A threshold shift is the vacuum step of a blank, which is the same stack with a layer of HfO₂, less this stack's.", "check_against_measurements": "This method missed its check: for six elements, differences between mean shifts were 0.32 V off, where 0.25 was allowed and predicting no change gives 0.44. That supports a large change's direction, and not its size. The other quantities are unchecked. No measured shift was compared for Ge. No measured shift was compared for Zr.", "limits": "There is no silicon channel, gate metal or fixed charge, and the layer was put at the interface by hand. The potentials have no explicit long-range electrostatics. PET-MAD's energies favour large dipoles more than r²SCAN's do, so it probably exaggerates differences between layers. The slab's free faces can set its gap. The melt's height is fixed by an assumed volume for each oxide, which the added thickness mostly repeats.", "note": "This is one small glass. Its step scatters from glass to glass by 0.6 to 1.2 V, depending on the layer, so only the mean of many is a prediction. A state's shares are as the DFT code divides it among the atoms, and another division would give other shares.", "zero_of_the_shifts": "The blank only adds HfO₂ to HfO₂, which should shift nothing, yet its vacuum step lies 0.26 ± 0.05 V from that of the stack with no layer, for an unknown cause. So the zero of these shifts is unsure by about that much, and those from the blank were mostly more negative than the measured ones. This layer's mean shift is negative from the blank and positive from the stack with no layer, so the calculation doesn't show which way it moves a threshold.", "threshold_shift_of_all_cells_V": {"mean": -0.097, "standard_error": 0.07, "cells": 127, "mean_from_the_stack_with_no_layer": 0.168}, "r2SCAN": {"vacuum_step_hafnia_less_silica_eV": -0.76, "slab_gap_eV": 3.951, "highest_filled_state_shares": {"O": 0.96, "Si": 0.0, "Hf": 0.04, "Ge": 0.0, "Zr": 0.0}, "lowest_empty_state_shares": {"O": 0.34, "Si": 0.0, "Hf": 0.17, "Ge": 0.01, "Zr": 0.48}, "threshold_shift_V": -0.9, "largest_force_left_eV_per_angstrom": 0.082, "dopants": {"Ge": {"effective_coordination_number": 3.96, "oxygen_bond_angstrom": 1.761, "share_of_its_oxygens_on_Si": 0.12, "share_of_its_oxygens_on_Hf": 0.62}, "Zr": {"effective_coordination_number": 4.79, "oxygen_bond_angstrom": 2.049, "share_of_its_oxygens_on_Si": 0.33, "share_of_its_oxygens_on_Hf": 0.5}}, "Si_O_Si_bridges": 43, "oxygens_on_one_Si": 10, "O_O_bonds": 0}, "structure_from_the_learned_potentials": {"cell_angstrom": [10.5, 10.5, 29.0], "elements": "O O O O O O Si O O O O Si O Si O O O O O O Si Si O O O Si O O Si Si O O Si O O O Si Si O O O Si O Si O Si O O O O O Si Si Si O O Si Si O Si O Si O Si O O O Si O O O Si O Hf Hf O O Hf O Hf Hf O O Hf O O Hf O O O O O Hf Hf Hf O O O O O O Hf O Hf O O O Hf O Hf O Hf Hf Hf O O Hf O O O O O O Hf O O O O O O O O Hf O O O Hf Hf O O Hf Hf O O Ge O O O Zr O O Zr O O Zr Ge Zr Zr O O O Zr O O O O O O", "tags": "011100101001001010101011100101000010110010110100011001110010010011011101122211221122222221111111222122221222111221111121211112221121122121222111111111111111111111111111", "positions_angstrom": [[5.513, 0.102, 5.447], [9.787, 0.567, 9.693], [10.342, 6.489, 12.208], [6.214, 7.059, 10.343], [1.048, 9.253, 6.21], [4.401, 6.578, 8.335], [4.308, 3.605, 9.524], [0.268, 1.223, 5.406], [7.054, 2.728, 14.605], [9.171, 1.807, 7.392], [7.974, 6.078, 5.277], [7.255, 1.142, 14.328], [6.774, 4.021, 6.256], [9.333, 6.546, 8.019], [8.218, 0.323, 11.668], [2.059, 8.61, 8.524], [9.558, 8.762, 11.007], [5.366, 3.629, 8.337], [9.598, 6.583, 9.625], [2.837, 3.448, 8.897], [5.14, 7.648, 9.293], [8.251, 4.642, 6.056], [4.384, 4.87, 10.579], [7.601, 6.599, 12.538], [6.277, 0.784, 13.037], [6.03, 10.327, 8.461], [4.247, 4.987, 6.293], [6.221, 0.122, 10.079], [10.263, 1.562, 8.544], [2.478, 8.693, 10.053], [8.074, 7.434, 7.464], [4.642, 2.486, 6.038], [9.298, 1.867, 5.772], [9.106, 3.44, 5.334], [0.329, 0.289, 12.121], [2.879, 0.58, 5.946], [6.665, 10.423, 11.676], [0.13, 4.808, 12.143], [4.71, 0.629, 7.92], [7.489, 8.835, 5.351], [2.356, 10.188, 10.603], [4.408, 0.924, 6.33], [5.984, 5.14, 15.097], [1.836, 0.748, 11.678], [7.22, 0.104, 7.407], [4.816, 3.81, 11.771], [5.75, 8.758, 8.224], [9.016, 5.047, 7.445], [2.831, 7.26, 6.39], [1.735, 2.203, 10.995], [1.431, 7.685, 10.762], [1.318, 0.357, 6.326], [1.547, 7.996, 7.116], [1.52, 3.365, 9.909], [9.003, 2.729, 16.425], [1.126, 4.639, 10.862], [7.268, 7.373, 6.031], [4.265, 6.544, 6.713], [6.332, 8.917, 12.13], [5.257, 3.793, 6.725], [1.049, 0.831, 7.863], [6.25, 7.304, 11.978], [5.643, 7.14, 6.071], [7.098, 10.354, 5.795], [4.544, 2.522, 10.758], [4.008, 8.288, 10.26], [0.276, 7.023, 7.399], [9.622, 10.371, 11.129], [6.852, 0.322, 15.756], [0.21, 3.026, 9.051], [8.124, 0.929, 5.134], [10.347, 7.391, 10.81], [2.07, 9.725, 20.186], [0.53, 1.89, 23.436], [0.53, 7.145, 23.434], [5.782, 3.043, 23.857], [4.773, 1.761, 19.662], [0.334, 0.182, 18.935], [9.284, 8.294, 23.859], [9.281, 9.73, 22.33], [1.544, 7.687, 19.753], [5.672, 8.3, 16.52], [2.275, 8.292, 23.86], [7.53, 7.146, 23.439], [7.529, 0.64, 21.849], [4.029, 0.64, 21.847], [2.28, 4.479, 22.337], [5.78, 8.294, 23.866], [9.28, 5.852, 23.807], [5.941, 4.458, 20.212], [9.28, 9.757, 20.164], [2.606, 4.317, 15.397], [4.746, 7.165, 17.903], [4.123, 5.772, 14.417], [7.638, 5.442, 19.6], [3.267, 3.032, 17.791], [7.533, 3.367, 22.043], [4.03, 5.892, 21.852], [0.533, 5.883, 21.854], [3.603, 6.504, 16.309], [0.532, 3.357, 22.045], [4.029, 7.143, 23.438], [5.777, 0.602, 23.804], [2.279, 9.728, 22.329], [3.378, 7.914, 19.068], [0.53, 8.607, 22.036], [2.283, 5.85, 23.809], [5.782, 4.483, 22.333], [8.796, 4.825, 14.912], [4.036, 10.468, 19.746], [5.07, 6.646, 12.87], [5.78, 9.731, 22.335], [9.284, 4.481, 22.336], [7.571, 8.769, 19.771], [6.41, 7.113, 19.098], [9.306, 4.415, 20.174], [8.114, 1.494, 17.791], [5.724, 9.533, 20.255], [2.278, 3.039, 23.865], [0.415, 6.092, 15.991], [4.03, 3.366, 22.048], [1.549, 1.673, 19.468], [2.284, 4.198, 20.18], [4.19, 3.585, 19.641], [3.885, 0.05, 17.802], [9.279, 0.6, 23.803], [4.031, 8.614, 22.05], [0.529, 0.633, 21.851], [8.487, 8.168, 16.541], [8.893, 7.155, 19.465], [7.529, 5.893, 21.855], [9.509, 1.84, 19.14], [2.494, 4.991, 17.295], [9.28, 3.042, 23.862], [5.778, 5.852, 23.807], [3.664, 1.626, 15.518], [7.53, 1.896, 23.432], [0.503, 3.351, 19.515], [7.529, 8.614, 22.048], [2.279, 0.598, 23.801], [4.029, 1.892, 23.433], [7.295, 4.071, 16.215], [0.71, 3.828, 17.534], [3.91, 3.981, 13.122], [7.086, 9.254, 16.578], [7.244, 10.043, 18.193], [0.458, 8.59, 18.38], [9.532, 0.127, 17.119], [10.456, 0.284, 15.352], [2.721, 0.944, 12.979], [9.204, 4.098, 12.084], [9.75, 6.984, 17.56], [8.252, 5.386, 17.622], [6.352, 3.822, 12.102], [2.716, 2.567, 14.157], [3.017, 1.384, 17.124], [7.649, 4.742, 13.195], [10.498, 3.904, 15.571], [0.783, 4.632, 13.607], [1.395, 0.674, 17.019], [0.42, 8.928, 14.72], [0.754, 7.053, 14.201], [6.729, 2.929, 17.737], [0.799, 2.16, 14.783], [8.82, 0.687, 14.275], [1.167, 6.161, 18.532], [4.215, 5.25, 18.375], [2.562, 6.952, 13.833]]}, "structure_after_r2SCAN": {"cell_angstrom": [10.5, 10.5, 29.0], "elements": "O O O O O O Si O O O O Si O Si O O O O O O Si Si O O O Si O O Si Si O O Si O O O Si Si O O O Si O Si O Si O O O O O Si Si Si O O Si Si O Si O Si O Si O O O Si O O O Si O Hf Hf O O Hf O Hf Hf O O Hf O O Hf O O O O O Hf Hf Hf O O O O O O Hf O Hf O O O Hf O Hf O Hf Hf Hf O O Hf O O O O O O Hf O O O O O O O O Hf O O O Hf Hf O O Hf Hf O O Ge O O O Zr O O Zr O O Zr Ge Zr Zr O O O Zr O O O O O O", "tags": "011100101001001010101011100101000010110010110100011001110010010011011101122211221122222221111111222122221222111221111121211112221121122121222111111111111111111111111111", "positions_angstrom": [[5.513, 0.102, 5.447], [9.821, 0.512, 9.652], [10.395, 6.497, 12.186], [6.255, 7.071, 10.298], [1.048, 9.253, 6.21], [4.401, 6.578, 8.335], [4.308, 3.609, 9.518], [0.268, 1.223, 5.406], [7.274, 2.771, 14.504], [9.171, 1.807, 7.392], [7.974, 6.078, 5.277], [7.424, 1.17, 14.28], [6.774, 4.021, 6.256], [9.333, 6.546, 8.019], [8.264, 0.444, 11.613], [2.059, 8.61, 8.524], [9.491, 8.774, 11.046], [5.366, 3.629, 8.337], [9.609, 6.616, 9.623], [2.837, 3.448, 8.897], [5.142, 7.65, 9.291], [8.251, 4.642, 6.056], [4.432, 4.887, 10.547], [7.717, 6.562, 12.438], [6.369, 0.777, 13.052], [6.03, 10.327, 8.461], [4.247, 4.987, 6.293], [6.238, 0.128, 10.074], [10.263, 1.562, 8.544], [2.494, 8.745, 10.044], [8.074, 7.434, 7.464], [4.642, 2.486, 6.038], [9.298, 1.867, 5.772], [9.106, 3.44, 5.334], [0.394, 0.267, 12.069], [2.879, 0.58, 5.946], [6.734, 10.45, 11.662], [0.24, 4.832, 12.1], [4.71, 0.629, 7.92], [7.489, 8.835, 5.351], [2.431, 10.272, 10.52], [4.408, 0.924, 6.33], [6.182, 5.149, 14.994], [1.89, 0.771, 11.648], [7.22, 0.104, 7.407], [4.937, 3.841, 11.718], [5.75, 8.758, 8.224], [9.016, 5.047, 7.445], [2.831, 7.26, 6.39], [1.743, 2.26, 11.039], [1.402, 7.82, 10.801], [1.318, 0.357, 6.326], [1.547, 7.996, 7.116], [1.528, 3.378, 9.903], [9.212, 2.784, 16.357], [1.201, 4.708, 10.787], [7.268, 7.373, 6.031], [4.265, 6.544, 6.713], [6.496, 8.921, 12.093], [5.257, 3.793, 6.725], [1.049, 0.831, 7.863], [6.376, 7.31, 11.926], [5.643, 7.14, 6.071], [7.098, 10.354, 5.795], [4.581, 2.537, 10.748], [4.008, 8.282, 10.262], [0.276, 7.023, 7.399], [9.647, 10.385, 11.118], [7.048, 0.405, 15.738], [0.204, 3.015, 9.076], [8.124, 0.929, 5.134], [10.33, 7.434, 10.819], [2.34, 9.751, 20.072], [0.825, 1.919, 23.319], [0.825, 7.174, 23.317], [6.078, 3.072, 23.741], [5.054, 1.764, 19.55], [0.585, 0.215, 18.818], [9.579, 8.324, 23.742], [9.576, 9.759, 22.213], [1.798, 7.74, 19.651], [5.92, 8.336, 16.448], [2.57, 8.321, 23.743], [7.825, 7.175, 23.322], [7.824, 0.67, 21.733], [4.324, 0.67, 21.731], [2.575, 4.508, 22.22], [6.076, 8.323, 23.75], [9.576, 5.881, 23.691], [6.235, 4.48, 20.109], [9.568, 9.772, 20.052], [2.76, 4.335, 15.337], [5.009, 7.182, 17.827], [4.284, 5.791, 14.368], [7.922, 5.46, 19.488], [3.531, 3.044, 17.689], [7.828, 3.396, 21.926], [4.325, 5.921, 21.735], [0.828, 5.912, 21.738], [3.829, 6.516, 16.248], [0.827, 3.387, 21.928], [4.324, 7.172, 23.322], [6.072, 0.632, 23.687], [2.574, 9.757, 22.212], [3.657, 7.942, 18.991], [0.825, 8.636, 21.919], [2.578, 5.879, 23.692], [6.077, 4.512, 22.216], [8.995, 4.855, 14.808], [4.318, 10.472, 19.634], [5.197, 6.677, 12.825], [6.075, 9.76, 22.218], [9.579, 4.51, 22.22], [7.854, 8.782, 19.679], [6.694, 7.136, 18.995], [9.584, 4.445, 20.066], [8.344, 1.549, 17.734], [6.01, 9.55, 20.147], [2.573, 3.069, 23.749], [0.593, 6.14, 15.895], [4.326, 3.395, 21.931], [1.828, 1.684, 19.334], [2.58, 4.216, 20.046], [4.5, 3.593, 19.526], [4.137, 0.077, 17.697], [9.574, 0.629, 23.686], [4.326, 8.643, 21.933], [0.824, 0.662, 21.734], [8.726, 8.236, 16.469], [9.184, 7.175, 19.37], [7.824, 5.922, 21.738], [9.771, 1.874, 19.055], [2.749, 5.0, 17.251], [9.576, 3.071, 23.746], [6.073, 5.881, 23.69], [3.884, 1.671, 15.406], [7.826, 1.926, 23.315], [0.777, 3.358, 19.449], [7.824, 8.643, 21.931], [2.574, 0.627, 23.684], [4.324, 1.922, 23.316], [7.522, 4.129, 16.15], [0.944, 3.87, 17.472], [4.075, 4.011, 13.086], [7.318, 9.313, 16.512], [7.502, 10.083, 18.128], [0.731, 8.638, 18.259], [9.755, 0.189, 17.03], [10.651, 0.324, 15.258], [2.785, 0.919, 12.948], [9.351, 4.062, 12.037], [10.01, 7.051, 17.46], [8.507, 5.435, 17.506], [6.484, 3.836, 11.98], [2.879, 2.582, 14.079], [3.257, 1.402, 17.022], [7.781, 4.71, 13.133], [10.705, 3.966, 15.514], [0.961, 4.671, 13.525], [1.64, 0.692, 16.895], [0.617, 8.972, 14.64], [0.912, 7.097, 14.118], [6.974, 3.012, 17.693], [0.967, 2.214, 14.709], [8.977, 0.677, 14.199], [1.443, 6.221, 18.426], [4.524, 5.258, 18.262], [2.72, 6.96, 13.788]]}, "run_times": ["melt and quench of 2 cells with the learned potential PET-MAD, 64 runs (168 atoms): 2,061 to 4,903 s each on 4 vCPUs (AMD EPYC, Intel Xeon).", "r²SCAN relaxation, 128 runs (168 atoms): 101 to 600 s each on 16 vCPUs (AMD EPYC, Intel Xeon).", "HSE06 single point, 4 runs (168 atoms): 434 to 776 s each on 16 vCPUs (AMD EPYC, Intel Xeon)."]}